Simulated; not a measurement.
{"material": "Fd-3m LiZn(111) on Im-3m Cr(111)", "family": "joints between two conductors", "design": {"substrate": "Cr", "film": "LiZn", "fit": 1}, "method": "One abrupt interface between two stoichiometric slabs in vacuum, at 0 K, with the film strained to the substrate. Indices are on the axes of each space group's standard setting. Each crystal was relaxed beforehand in r²SCAN+rVV10 in VASP. The learned potential PET-MAD ranked its faces and endings, and with D3 chose the arrangement, and but for magnetic metals and some other magnets set the film's thinning and inner displacements and each slab's far face, which DFT holds as they are. r²SCAN+rVV10 in our DFT code (PAW, 480 eV, dipole correction) relaxed up to 6 Å on each side of the interface, and the same atoms of each slab alone, for up to three pairs of endings. The values are those of the pair with the highest work of separation less the cost of its two cuts, which is the potential's less what the bare slabs gain in DFT.", "check_against_measurements": {"summary": "The works were compared with published values for 30 pairs. The 6 pairs of solid elements, whose values rest on estimated surface energies, were 0.27 J/m² off (root mean square), but the 24 of a metal on a carbide, nitride or boride, mostly measured as liquid drops and then raised by 28% (the median by which the solid metals' calculated surface energies exceed their liquids' measured surface tensions), were 1.3 J/m² too high on average, and their differences hardly beat predicting none (1.15 against 1.26 J/m²). The work functions of 41 faces, nearly all of elements, were 0.31 eV off, and 0.11 eV too low on average. Works between other compounds, and the distance, are unchecked. About a fifth of the library was added after this comparison: most of its magnets, ordered alloys and semimetals, every crystal of over 24 atoms, and those with Pr, Nd or a noble gas.", "properties": {"work of separation": {"bar": "missed, with an error in a change of 1.18 J/m², against a bar of 0.45 and 1.44 for predicting no change", "least_change_taken_as_resolved": "1.45 J/m²"}, "contact potential": {"bar": "missed, with an error in a change of 0.41 eV, against a bar of 0.30 and 0.82 for predicting no change", "least_change_taken_as_resolved": "0.45 eV"}}}, "warnings": ["r²SCAN makes chromium's moments several times too large, and its real order is a spin-density wave, so these values needn't be real chromium's.", "Chromium's calculated lattice constant is 2.3% over the measured one, so the strains aren't real chromium's.", "Nothing tests how far the two crystals would react in time, or whether this interface could be grown. Other faces, endings or oxygen contents can give very different values."], "substrate": {"formula": "Cr", "space_group": "Im-3m", "lattice_lengths_A": [2.951, 2.951, 2.951], "face": "(111)", "cells_in_the_ending": 1, "outer_planes_before_relaxing": "Cr, Cr at 0.9 Å, Cr at 1.7 Å, Cr at 2.6 Å", "space_group_note": "The group is that without the spins. The cell was relaxed in a magnetic order of lower symmetry.", "bare_work_function_eV": 3.76}, "film": {"formula": "LiZn", "space_group": "Fd-3m", "lattice_lengths_A": [6.076, 6.076, 6.076], "face": "(111)", "cells_in_the_ending": 1, "outer_planes_before_relaxing": "Li, Zn at 0.9 Å, Zn at 1.8 Å, Li at 2.6 Å", "on_the_relaxed_bare_face": "each element's outermost atom lies at a depth of 0.0 Å for Li and 1.2 Å for Zn", "note": "The lattice lengths are the unstrained crystal's, and the bare levels the strained film's.", "bare_work_function_eV": 2.92}, "fit": "1 cell of LiZn(111) on 1 of Cr(111), with [1-10] along [10-1], in 15.1 Å² and 30 atoms; the film is strained by −2.9% and −2.9% in the plane and +1.0% along its normal", "values": {"work_of_separation_J_per_m2": 3.23, "shortest_distance_across_A": 2.59, "contact_potential_eV": -0.84}, "standard_errors": {}, "definitions": {"work_of_separation_J_per_m2": "The energy to part the interface into two relaxed slabs, with the film still strained.", "shortest_distance_across_A": "The shortest distance between an atom of the substrate and one of the film.", "contact_potential_eV": "The film's work function less the substrate's, on the bare faces that join."}, "search": ["the learned potential PET-MAD, with D3's dispersion, relaxed 32 placings, and has a work of separation of 3.78 J/m² for this one", "Cr ends, before relaxing and in one cell of its face, in Cr, Cr at 0.9 Å, Cr at 1.7 Å, Cr at 2.6 Å", "LiZn ends, before relaxing and in one cell of its face, in Li, Zn at 0.9 Å, Zn at 1.8 Å, Li at 2.6 Å", "the potential has no spin, and was given V in place of Cr", "in the search, magnetic Cr kept its bulk's structure throughout"], "other_endings": [], "bonding": "shortest distance across 2.59 Å (Zn–Cr, the film's atom first); contacts within 1.17 times their covalent radii and 0.7 Å of both atoms' shortest: Zn–Cr 33.2 per nm² at 2.59–2.96 Å, Li–Cr 46.4 per nm² at 2.60–3.03 Å", "magnetism": ["bulk Cr is antiferromagnetic, with 2.7 µB on Cr, which came lowest from 3 collinear starts in VASP's r²SCAN before it was relaxed, by 293 meV for each magnetic atom; longer and non-collinear orders weren't tried, and the real crystal's may differ", "in our DFT code's spheres, which differ from VASP's, its magnetic atoms nearest the interface have 2.7 to 3.0 µB on Cr, against 3.0 to 3.2 µB on Cr at the bare face; inside the slab they have 2.5 µB on Cr", "Cr's cells are counted as magnetic ones, and its slab's moments needn't cancel", "with spins started as in the bulk, the joined cell has 0.6 µB, and its parts −0.6"], "moments_of_the_structures_atoms_bohr_magnetons": [-3.27, 3.04, -2.54, 2.61, -2.47, 2.51, -2.47, 2.48, -2.47, 2.47, -2.52, 2.59, -2.71, 3.04, 0.0, 0.0, -0.0, 0.0, 0.0, 0.0, 0.01, 0.0, 0.0, 0.0, 0.0, 0.01, -0.01, 0.01, -0.01, 0.02], "structure": {"cell_A": [[4.173, 0.0, 0.0], [-2.087, 3.614, 0.0], [0.0, 0.0, 38.4]], "symbols": "Cr Cr Cr Cr Cr Cr Cr Cr Cr Cr Cr Cr Cr Cr Li Zn Zn Li Li Zn Zn Li Li Zn Zn Li Li Zn Zn Li", "substrate_atoms": 14, "positions_from_the_learned_potential_A": [[2.09, 1.2, 6.57], [4.17, 0.0, 7.43], [-0.0, 2.41, 8.28], [2.09, 1.2, 9.13], [4.17, 0.0, 9.98], [0.0, 2.41, 10.83], [2.09, 1.2, 11.68], [-0.0, 0.0, 12.54], [0.0, 2.41, 13.39], [2.09, 1.2, 14.24], [-0.0, 0.0, 15.09], [0.0, 2.41, 15.94], [2.09, 1.2, 16.8], [0.0, 0.0, 17.65], [-0.0, 2.41, 31.83], [4.17, 0.0, 30.62], [2.08, 1.21, 30.09], [-0.0, 2.41, 29.09], [4.17, 0.0, 28.11], [2.08, 1.21, 27.37], [-0.01, 2.41, 26.46], [4.17, 0.0, 25.58], [2.08, 1.21, 24.7], [-0.01, 2.41, 23.81], [4.17, 0.0, 22.94], [2.08, 1.21, 22.06], [-0.0, 2.41, 21.21], [4.17, 0.0, 20.33], [2.08, 1.21, 19.4], [-0.0, 2.41, 18.67]], "relaxed_positions_A": [[2.09, 1.2, 6.57], [4.17, 0.0, 7.43], [0.0, 2.41, 8.28], [2.09, 1.2, 9.13], [4.17, 0.0, 9.98], [0.0, 2.41, 10.83], [2.09, 1.2, 11.68], [-0.0, 0.0, 12.53], [-0.0, 2.41, 13.39], [2.09, 1.2, 14.23], [-0.0, 0.0, 15.09], [-0.0, 2.41, 15.93], [2.08, 1.21, 16.79], [-0.0, 0.0, 17.67], [-0.01, 2.42, 31.87], [4.16, 0.01, 30.66], [2.07, 1.21, 30.13], [-0.01, 2.42, 29.13], [4.16, 0.01, 28.15], [2.07, 1.21, 27.41], [-0.01, 2.42, 26.5], [4.16, 0.01, 25.62], [2.07, 1.21, 24.74], [-0.01, 2.42, 23.85], [4.17, 0.0, 22.97], [2.08, 1.21, 22.05], [-0.0, 2.41, 21.22], [4.17, 0.0, 20.34], [2.08, 1.21, 19.38], [-0.0, 2.41, 18.63]], "largest_force_eV_per_A": 0.014}, "run_times": ["structure search with the learned potential PET-MAD and D3 (30 atoms): 78 s on 16 vCPUs (AMD EPYC).", "r²SCAN+rVV10 relaxation of a slab in our DFT code, 3 runs (14 to 30 atoms): 34 to 289 s each on 16 vCPUs (Intel Xeon).", "r²SCAN+rVV10 single point of a slab in our DFT code, 3 runs (14 to 30 atoms): 14 to 271 s each on 16 vCPUs (AMD EPYC, Intel Xeon)."]}